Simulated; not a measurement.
{"title": "The residual resistivity of Al3Zr (D023) with N between the sites, 5.8 for each 100 of all its sites", "composition, at.%": {"Zr": 23.6, "Al": 70.9, "N": 5.5}, "the perfect crystal": "Al3Zr (D023), I4/mmm (139)", "series": ["The residual resistivity of Al3Zr (D023) with N between the sites", "The residual resistivity of Al3Zr (D023) with defects, about 6 for each 100 of all the crystal's sites", "The residual resistivity of conductors with N between the sites, about 6 for each 100 of all the crystal's sites"], "method": "The Kubo–Greenwood formula, summed by our own script on the levels and velocities of plane-wave PAW DFT in VASP 6.6.1, in r²SCAN, PBEsol and LDA, all on structures that PBEsol relaxed at 520 eV on 2×2×2 k-points. Each method has one self-consistent run on each cell, on 8 other inequivalent k-points, at 400 eV, with a Gaussian smearing of 0.1 eV and the PBE PAW datasets N, Al and Zr_sv. The runs have no spin, and no moments were tried. A periodic cell conducts perfectly by itself, so each one's conductivity, as a mean over directions, was summed with an added scattering rate η of 0.1 to 0.5 eV (a Lorentzian's half width), and fitted to 1/(ρ + aη) + cη. The result is the cells' mean ρ, and the extrapolation is our own. The atoms are at rest, so it leaves out phonons, as well as grain boundaries, surfaces, spin–orbit coupling and localisation beyond the cell.", "structures found by": "Three supercells of different shapes each had 52 Zr and 156 Al sites. In each, 12 N atoms were put at random, but at least 2.45 Å apart, on images of one place. That place is the lowest that the learned potential PET-MAD found for a lone one, by relaxing it from 8 holes and points between neighbours. Each cell was shaken and relaxed on PET-MAD, and PBEsol then relaxed its atoms and its cell. The disorder is frozen in, and wasn't annealed. We didn't calculate whether the crystal would hold so much, or would hold it in this form, so a real film may instead have other defects, clusters or a second phase.", "our tests": "We compared about 680 of our results with about 3 defects for each 100 sites, in PBEsol, with the dilute limit by another method and program, which they needn't match exactly. In hosts with ample carriers, about 530 defects with no spin gave a median of 0.99 times that limit, with four fifths between 0.78 and 1.22 times, and all between 0.3 and 2.5. Another 70 weak scatterers, whose limit is under 5 µΩ·cm, gave 0.8 to 2.3 times, and 34 that were run with spin 0.2 to 1.9. In semimetals and other hosts with few carriers, 46 gave 0.1 to 3.3 times. That leaves out the cases that we call unresolved and ten whose guests lay in another place, and no larger amount was compared. The functionals share these errors, so their spread is no bound on them.", "lab check": "This method narrowly passed its lab check on crystals. r²SCAN (or PBEsol, for three with moments) was off by a factor of 1.32 on average, where our limit for passing is 1.35, against the measured residual resistivities of 21 crystals with 2 to 26% of vacancies or solutes. It gave 0.6 to 1.3 times the measured value, but 3.5 times for one nitride whose perfect crystal is unstable. It put in the right order all ten pairs that differ only in amount, and whose measured values differ by over 20%. None had interstitials or exchanged atoms, and none was of NiAl, TiN, Ru, Mo, Rh or Ir.", "results": {"r²SCAN": {"the residual resistivity, in µΩ·cm": 83.8, "the same from each cell alone, µΩ·cm": [91.9, 84.4, 75.0], "the same from η of 0.2 to 0.6 eV, µΩ·cm": 100, "the same for the perfect crystal, which should give zero, µΩ·cm": 1.9, "states at the Fermi level, per eV and atom": 0.25, "the perfect crystal's states there": 0.24}, "PBEsol": {"the residual resistivity, in µΩ·cm": 90.0, "the same from each cell alone, µΩ·cm": [94.7, 94.6, 80.7], "the same from η of 0.2 to 0.6 eV, µΩ·cm": 106, "the same for the perfect crystal, which should give zero, µΩ·cm": 2.5, "states at the Fermi level, per eV and atom": 0.27, "the perfect crystal's states there": 0.26}, "LDA": {"the residual resistivity, in µΩ·cm": 90.0, "the same from each cell alone, µΩ·cm": [94.7, 94.5, 80.8], "the same from η of 0.2 to 0.6 eV, µΩ·cm": 106, "the same for the perfect crystal, which should give zero, µΩ·cm": 2.6, "states at the Fermi level, per eV and atom": 0.27, "the perfect crystal's states there": 0.26}}, "the methods' range, as % of their mean": 7, "the resistivity over the number of defects for each 100 of all the sites, µΩ·cm": {"r²SCAN": 15, "PBEsol": 16, "LDA": 16}, "each element's rough share of the states at the Fermi level within the atoms' spheres, in r²SCAN, %": {"Zr": 70, "Al": 24, "N": 6}, "the relaxed cells, in PBEsol": {"density, g/cm³": 4.2, "the perfect crystal's density, g/cm³": 4.19, "swelling over the perfect crystal with as many sites, % by volume (unsure by 0.5 points or more)": 1.4, "a guest's mean number of host atoms within 1.25 times its distance from the second nearest": {"Al": 5.0, "Zr": 1.0}, "the largest principal strain of any cell against the perfect crystal, at equal volumes, % (unsure by up to 2 points)": 0.4, "rms move of the atoms from their sites, Å": 0.05, "shortest and typical distance from an atom of the first element to the nearest of the second, Å": {"N–N": [2.77, 3.02], "N–Zr": [2.16, 2.19], "N–Al": [1.95, 1.98], "Zr–Zr": [3.94, 3.97], "Zr–Al": [2.79, 2.81], "Al–Al": [2.74, 2.81]}}, "the first cell": {"vectors, Å": [[-7.974, -11.988, 0.001], [11.979, -8.004, 0.001], [0.0, -0.002, 17.366]], "atoms, Å": [["N", -1.97, -10.08, 4.51], ["N", 1.99, -13.98, 12.87], ["N", -4.09, -12.15, 13.12], ["N", -3.96, -8.04, 13.15], ["N", 11.94, -8.0, 4.17], ["N", 8.01, -11.87, 13.15], ["N", 0.02, -16.01, 4.16], ["N", 2.06, -6.12, 4.45], ["N", 2.0, -17.98, 4.49], ["N", -2.08, -5.87, 4.46], ["N", 0.1, -11.95, 13.14], ["N", 2.01, -1.88, 4.5], ["Al", 2.02, -15.99, 17.32], ["Al", 0.02, -13.99, 17.33], ["Al", 2.0, -15.99, 4.33], ["Al", -0.01, -13.97, 4.37], ["Al", -0.02, -15.97, 6.4], ["Al", 0.01, -16.01, 10.82], ["Al", 4.0, -18.0, 8.71], ["Al", 2.0, -15.99, 8.67], ["Al", 4.03, -17.98, 13.02], ["Al", 2.04, -16.01, 13.03], ["Al", 2.02, -18.0, 15.18], ["Al", 2.0, -17.99, 2.17], ["Al", 6.0, -15.99, 0.02], ["Al", 4.0, -13.99, 17.35], ["Al", 5.97, -16.01, 4.35], ["Al", 4.03, -14.0, 4.34], ["Al", 4.01, -15.99, 6.57], ["Al", 4.01, -16.0, 10.79], ["Al", -1.99, -11.99, 0.04], ["Al", -3.97, -10.0, 0.04], ["Al", -2.0, -12.07, 4.31], ["Al", -4.01, -9.96, 4.33], ["Al", -3.99, -11.98, 6.64], ["Al", -3.99, -12.01, 11.02], ["Al", 0.01, -14.0, 8.65], ["Al", -1.98, -11.99, 8.74], ["Al", -0.01, -13.97, 13.02], ["Al", -2.0, -12.0, 13.0], ["Al", -1.97, -14.0, 15.22], ["Al", -2.0, -13.98, 2.08], ["Al", 2.01, -12.0, 0.0], ["Al", 0.0, -10.0, 0.03], ["Al", 2.02, -12.03, 4.33], ["Al", 0.04, -10.04, 4.33], ["Al", 0.02, -12.0, 6.57], ["Al", 0.0, -11.97, 10.97], ["Al", 4.0, -13.99, 8.65], ["Al", 2.0, -11.99, 8.66], ["Al", 4.05, -14.01, 13.05], ["Al", 2.07, -11.98, 13.02], ["Al", 2.04, -14.01, 15.06], ["Al", 2.02, -14.0, 2.11], ["Al", 6.0, -12.0, 0.02], ["Al", 4.01, -10.0, 17.36], ["Al", 6.01, -11.98, 4.35], ["Al", 4.01, -10.0, 4.33], ["Al", 4.0, -11.99, 6.5], ["Al", 4.0, -11.98, 10.77], ["Al", 8.0, -13.99, 8.73], ["Al", 6.0, -11.99, 8.69], ["Al", 7.97, -13.99, 13.02], ["Al", 5.96, -11.99, 12.99], ["Al", 6.0, -13.99, 15.25], ["Al", 5.99, -13.99, 2.14], ["Al", -2.0, -4.01, 0.03], ["Al", 7.98, -10.0, 0.0], ["Al", -1.98, -3.9, 4.31], ["Al", 7.98, -9.99, 4.35], ["Al", 7.98, -11.98, 6.57], ["Al", 7.98, -11.99, 11.02], ["Al", -3.99, -9.99, 8.74], ["Al", 6.0, -15.99, 8.7], ["Al", -4.01, -10.04, 13.01], ["Al", 5.97, -16.01, 13.0], ["Al", -5.98, -10.01, 15.22], ["Al", -5.98, -9.99, 2.09], ["Al", -2.0, -7.99, 0.06], ["Al", -3.98, -5.99, 0.05], ["Al", -1.99, -7.98, 4.34], ["Al", 7.92, -14.01, 4.33], ["Al", -4.0, -7.99, 6.54], ["Al", -4.0, -7.99, 11.02], ["Al", 0.02, -9.99, 8.71], ["Al", -2.01, -7.98, 8.73], ["Al", 0.0, -9.95, 13.0], ["Al", -1.97, -7.98, 13.01], ["Al", -1.99, -10.0, 15.24], ["Al", -1.99, -10.01, 2.35], ["Al", 2.0, -7.99, 0.0], ["Al", 0.01, -6.0, 0.02], ["Al", 2.0, -8.09, 4.3], ["Al", 0.0, -5.98, 4.32], ["Al", 0.0, -7.99, 6.57], ["Al", 0.01, -8.0, 10.81], ["Al", 3.99, -9.99, 8.67], ["Al", 2.01, -7.99, 8.7], ["Al", 4.01, -9.97, 13.03], ["Al", 2.0, -8.02, 13.04], ["Al", 2.01, -9.98, 15.27], ["Al", 2.01, -10.01, 2.1], ["Al", 6.0, -8.01, 17.35], ["Al", 3.99, -6.0, 17.36], ["Al", 5.99, -8.02, 4.35], ["Al", 4.07, -6.01, 4.3], ["Al", 4.0, -8.01, 6.55], ["Al", 4.0, -7.99, 10.85], ["Al", 7.99, -10.0, 8.7], ["Al", 5.98, -7.99, 8.69], ["Al", 7.99, -9.9, 12.99], ["Al", 5.98, -7.99, 13.02], ["Al", 5.98, -9.98, 15.22], ["Al", 6.0, -10.0, 2.15], ["Al", 9.97, -8.0, 17.33], ["Al", 8.0, -6.01, 17.33], ["Al", 9.97, -8.0, 4.33], ["Al", 7.97, -6.01, 4.33], ["Al", 7.98, -8.01, 6.58], ["Al", 7.99, -7.99, 10.82], ["Al", -0.01, -2.0, 8.71], ["Al", 9.98, -8.0, 8.71], ["Al", -0.01, -2.01, 13.03], ["Al", 10.02, -7.99, 13.02], ["Al", 10.0, -9.99, 15.23], ["Al", 9.98, -10.01, 2.08], ["Al", 0.01, -5.99, 8.72], ["Al", -2.0, -4.0, 8.72], ["Al", 0.0, -6.01, 13.04], ["Al", -1.96, -4.02, 13.01], ["Al", -1.99, -6.01, 15.24], ["Al", -1.99, -5.98, 2.35], ["Al", 2.0, -4.01, 0.01], ["Al", 0.02, -2.01, 17.33], ["Al", 2.04, -4.01, 4.32], ["Al", 0.03, -1.98, 4.35], ["Al", 0.0, -4.0, 6.57], ["Al", -0.01, -4.0, 10.84], ["Al", 3.99, -6.01, 8.71], ["Al", 2.0, -4.02, 8.73], ["Al", 3.98, -5.98, 13.02], ["Al", 1.96, -4.0, 13.03], ["Al", 1.99, -6.0, 15.19], ["Al", 2.02, -6.01, 2.32], ["Al", 6.0, -4.01, 17.31], ["Al", -3.99, -13.99, 0.01], ["Al", -2.01, -15.97, 4.37], ["Al", -3.96, -14.02, 4.31], ["Al", 4.01, -4.01, 6.56], ["Al", 3.99, -4.01, 10.83], ["Al", 7.99, -6.0, 8.71], ["Al", 6.0, -4.01, 8.67], ["Al", 7.99, -6.01, 13.0], ["Al", 6.02, -4.03, 13.02], ["Al", 5.99, -6.01, 15.19], ["Al", 5.99, -6.02, 2.07], ["Al", -5.97, -12.0, 17.34], ["Al", 4.0, -17.99, 17.33], ["Al", -6.0, -11.92, 4.34], ["Al", 3.99, -18.0, 4.34], ["Al", 11.97, -8.01, 6.5], ["Al", 4.0, -19.99, 10.83], ["Al", -3.98, -14.0, 8.74], ["Al", -5.99, -11.99, 8.72], ["Al", -3.95, -14.1, 13.01], ["Al", -6.06, -11.99, 13.01], ["Al", 1.97, -2.03, 15.22], ["Al", 2.02, -2.02, 2.26], ["Zr", 0.0, -15.98, 1.98], ["Zr", 0.02, -16.01, 15.28], ["Zr", 2.01, -17.97, 10.77], ["Zr", 1.99, -17.99, 6.7], ["Zr", 4.0, -15.99, 2.05], ["Zr", 4.04, -16.01, 15.29], ["Zr", -4.0, -11.99, 2.05], ["Zr", -3.97, -11.99, 15.29], ["Zr", -1.96, -14.03, 10.73], ["Zr", -2.02, -13.96, 6.63], ["Zr", 0.03, -12.04, 2.07], ["Zr", -0.01, -11.98, 15.34], ["Zr", 2.01, -14.01, 10.68], ["Zr", 2.02, -13.99, 6.61], ["Zr", 4.0, -12.0, 2.06], ["Zr", 4.02, -11.98, 15.3], ["Zr", 5.96, -13.99, 10.74], ["Zr", 6.01, -13.99, 6.62], ["Zr", 7.97, -11.97, 2.06], ["Zr", 7.99, -12.02, 15.32], ["Zr", -6.01, -9.99, 10.73], ["Zr", -5.96, -9.99, 6.63], ["Zr", -4.01, -8.0, 2.08], ["Zr", -3.98, -8.0, 15.33], ["Zr", -1.99, -9.99, 10.72], ["Zr", -1.99, -9.97, 6.67], ["Zr", 0.01, -8.01, 2.03], ["Zr", -0.02, -8.01, 15.31], ["Zr", 2.02, -9.98, 10.73], ["Zr", 1.99, -9.98, 6.6], ["Zr", 4.02, -8.02, 2.03], ["Zr", 3.99, -7.99, 15.3], ["Zr", 5.98, -9.97, 10.72], ["Zr", 6.0, -10.0, 6.63], ["Zr", 7.99, -8.0, 2.05], ["Zr", 7.99, -8.01, 15.28], ["Zr", 10.0, -9.98, 10.74], ["Zr", 9.99, -10.02, 6.62], ["Zr", -1.98, -5.99, 10.76], ["Zr", -1.98, -6.0, 6.63], ["Zr", 0.02, -3.97, 2.03], ["Zr", -0.02, -4.02, 15.31], ["Zr", 2.0, -6.0, 10.78], ["Zr", 1.99, -5.99, 6.62], ["Zr", 4.04, -4.01, 2.04], ["Zr", 3.99, -4.0, 15.3], ["Zr", 5.99, -6.0, 10.75], ["Zr", 5.98, -6.01, 6.62], ["Zr", -7.97, -11.99, 1.96], ["Zr", -7.96, -11.99, 15.29], ["Zr", 1.97, -2.03, 10.73], ["Zr", 2.01, -2.03, 6.68]]}, "run_times": ["relaxations with the learned potential PET-MAD, and not DFT, 5 runs (57 to 220 atoms): 39 to 60 s each on 4 vCPUs (AMD EPYC, Intel Xeon).", "PBEsol relaxation, in VASP, 4 runs (208 to 220 atoms): 2,639 to 4,732 s each on 32 vCPUs (AMD EPYC).", "r²SCAN single point with optical matrix elements, in VASP, 6 runs (208 to 220 atoms): 1,488 to 3,002 s each on 32 vCPUs (AMD EPYC, Intel Xeon).", "PBEsol single point with optical matrix elements, in VASP, 6 runs (208 to 220 atoms): 1,039 to 3,632 s each on 32 vCPUs (AMD EPYC).", "LDA single point with optical matrix elements, in VASP, 6 runs (208 to 220 atoms): 736 to 1,822 s each on 32 vCPUs (AMD EPYC, Intel Xeon)."]}